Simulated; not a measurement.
{"formula": "Zr2Au3Zn5", "space_group": "Cmc2_1", "property": "plasma frequency and Fermi velocity", "method": {"name": "r²SCAN", "program": "The DFT code and BoltzTraP2 26.3.1", "known_error": "In our tests on 28 metals, its plasma frequencies missed the measured ones by 13% in the median and were mostly too high, most of all in the magnets Fe and FeSn, at 1.7 and 2.6 times the measured."}, "notes": ["BoltzTraP2 interpolated the bands from 744 irreducible k-points. The sums over the Fermi surface are at 300 K, without spin–orbit coupling. The plasma frequency is Drude's, unscreened. All electrons are taken to have one mean free path λ, which isn't calculated. Correlations that make electrons heavier are left out.", "These are the figures of the magnetic order that is given, and can change much with that order."], "caution": "The crystal's structure or ground state is in some doubt; see the notes after the results.", "values": {"plasma_frequency_eV": 3.44, "rms_fermi_velocity_1e5_m_per_s": 4.37, "resistivity_times_mean_free_path_1e-16_ohm_m2": 19.2, "lowest_plasma_frequency_eV": 1.92, "highest_plasma_frequency_eV": 4.45, "resistivity_times_mean_free_path_along_best_axis_1e-16_ohm_m2": 11.7, "resistivity_times_mean_free_path_along_worst_axis_1e-16_ohm_m2": 60.8, "spin_polarisation_of_current_percent": -7}, "structure": {"cell": {"a": 4.327, "b": 24.676, "c": 6.405}, "sites": [["Zr", "4a", 0, 0.0096, 0.0094], ["Zr", "4a", 0, 0.3266, 0], ["Au", "4a", 0, 0.105, 0.2888], ["Au", "4a", 0, 0.2721, 0.4875], ["Au", "4a", 0, 0.4481, 0.2216], ["Zn", "4a", 0, 0.1072, 0.7042], ["Zn", "4a", 0, 0.2047, 0.1914], ["Zn", "4a", 0, 0.2052, 0.7869], ["Zn", "4a", 0, 0.3755, 0.5173], ["Zn", "4a", 0, 0.4494, 0.8043]], "relaxed_in": "r²SCAN", "starting_structure": "a calculated one from the Alexandria database"}, "ground_state": {"method": "r²SCAN", "program": "dft", "energy_above_hull_meV_per_atom": 28, "magnetic_order": "ferromagnetic", "kind_of_order_is_decided_in_this_method": false}, "notes_on_the_results": {"notes": ["The plasma frequency is 4.45 eV along a, 3.46 along c and 1.92 along b, with a root mean square of 3.44.", "The resistivity times λ is 11.7 × 10⁻¹⁶ Ω m² along a, 18.3 along c and 60.8 along b, with a harmonic mean of 19.2.", "The mean plasma frequency is 2.34 eV for the majority spin and 2.52 eV for the minority spin, which add in squares. In these sums the two spins have 0.21 and 0.20 states per eV and atom, with root-mean-square velocities of 4.17 and 4.56 × 10⁵ m/s. With one relaxation time, the current's spin polarisation is 7%, in favour of the minority spin.", "The remaining notes are on the crystal's structure and ground state.", "The magnetic order is undecided, since the lowest states are too close to rank with confidence. DFT often gives a metal weak moments that the real one lacks, so this one's may not be real."]}, "run_times": {"this_property": ["r²SCAN single point with band energies, 8 runs (20 atoms, 336 k-points, spin-polarised): from 2.6 min (bands at 125 k-points) to 7.3 min (bands at 320 k-points) on 16 vCPUs, summing to 36 min.", "BoltzTraP2, band interpolation and Boltzmann transport, 4 runs (20 atoms, 25 bands): from 4 s (62 irreducible k-points) to 9 s (744 irreducible k-points) on 4 vCPUs (AMD EPYC), summing to 25 s.", "Together these used 9.7 vCPU-hours."]}}